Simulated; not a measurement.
{"formula": "Y2Rh5CuSi2", "space_group": "P4/mbm", "property": "optical response and colour of a metal", "method": {"name": "r²SCAN", "program": "dft", "known_error": "In our tests on 21 metals, its reflectance near 633 nm missed the measured one by 4 percentage points in the median, but by 19 to 28 in copper, TiN and AuAl₂, and in an earlier test by 38 in VN."}, "notes": ["The spectrum is that of independent particles, without local fields or spin–orbit coupling. The free electrons' damping isn't calculated, but taken as 0.1 eV. The transitions between bands are smeared by 0.1 eV, and their lifetimes, which would smooth peaks and dips, are left out.", "A reflectance is a flat surface's at normal incidence, and the colour is that of its mirror reflection in daylight. They and ε are means over polarisations. The film is free-standing and has that mean ε, and the sunlight is AM1.5G. The sphere is far smaller than the wavelength, and a value for a range is a mean over photon energy.", "The lowest plasmon is taken as the first energy at which ε₁ rises through zero with an ε₂ under 2, or under 5 if that zero is sharp. The strongest peak of energy loss can lie far higher. Over 8 eV ε₁ often grazes zero, so the plasmon can be many eV wide, and another zero could have counted. Its energy hasn't been tested against measurement."], "values": {"unscreened_plasma_energy_of_free_electrons_eV": 3.08, "least_unscreened_plasma_energy_over_polarisations_eV": 2.51, "polarisation_of_plasmon_and_onset": "along c", "lowest_plasmon_eV": 13.69, "interband_onset_eV": null, "reflectance_percent": {"450 nm": 46, "550 nm": 56, "633 nm": 62, "650 nm": 61}, "permittivity_at_633_nm": {"ε1": -5.3, "ε2": 26}, "interband_ε2": {"0.5 eV": 48, "0.75 eV": 35, "1 eV": 29, "1.25 eV": 30, "1.5 eV": 33, "2 eV": 24, "3 eV": 12, "5 eV": 9.0}, "plasmonic_quality_−ε1/ε2_at_633_nm": 0.21, "colour_CIELAB": {"L*": 80, "a*": 1, "b*": 10, "C*": 10}, "sunlight_absorbed_by_an_opaque_piece_percent": 43, "daylight_through_a_10_nm_film_percent": 25, "width_of_hyperbolic_range_eV": 0.0, "absorption_of_a_small_sphere_in_water_um2_per_um3": {"400 to 700 nm": 17, "700 to 1350 nm": 4.2}, "mean_interband_ε2_from_800_to_2500_nm": 34}, "structure": {"cell": {"a": 9.663, "c": 3.385}, "sites": [["Y", "4g", 0.1737, 0.6737, 0], ["Rh", "2c", 0, 0.5, 0.5], ["Rh", "8j", 0.0676, 0.2093, 0.5], ["Cu", "2a", 0, 0, 0], ["Si", "4g", 0.3736, 0.8736, 0]], "relaxed_in": "r²SCAN", "starting_structure": "a calculated one from the Alexandria database"}, "ground_state": {"method": "r²SCAN", "program": "dft", "energy_above_hull_meV_per_atom": 60, "magnetic_order": "none"}, "notes_on_the_results": {"notes": ["The free electrons' plasma energy is 3.08 eV (2.5 across c and 4.0 along c). The plasmon is given for light polarised along c, where the crystal conducts best. That polarisation's ε₁ first rises through zero at 0.94 eV, but with an ε₂ of 30 that is too damped to count as a plasmon. The lowest zero that is sharp, or has little loss, is the plasmon at 13.69 eV.", "For light polarised along c, the ε₂ of the transitions between bands is already over 1 at 0.3 eV, the lowest energy that is looked at, so no onset is given. A clear window, in which it stays under 1 just above the plasmon, is looked for only where the plasmon lies under 5 eV.", "At 633 nm, by axis, ε is −1.6 + 25i across c and −13 + 29i along c. Depending on the polarisation, it reflects 58% across c and 68% along c, a contrast of 10 points.", "The absorption of a small sphere of it in water has no strong, clear peak between 0.5 and 5 eV, but rises to 51 μm² per μm³ by 5 eV. The sphere's plasmon needs ε₁ near −3.5 and a small ε₂.", "From 2.57 eV to 3.99 eV, ε₁ is negative for one polarisation and positive for another, and that is the widest of several such stretches. But to count as hyperbolic it has to be larger in size than ε₂ in both, and no such range is 0.05 eV wide. Within that stretch it comes nearest at 3.20 eV, where ε is 1.3 + 11i across c and −1.7 + 11i along c."]}, "run_times": {"this_property": ["r²SCAN single point with independent-particle optics (20 atoms, 224 k-points, 112-point k-mesh for the optics, 302 bands, k·p interpolation between the k-points): 4.9 min on 4 vCPUs (Intel Xeon)."]}}